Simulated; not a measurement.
{"formula": "Ti4GeN2", "space_group": "Cmcm", "property": "vacancy", "of": {"defect": "N vacancy", "charge": 0}, "method": {"name": "r²SCAN supercell, relaxed in a fixed cell", "program": "dft", "known_error": "In 25 pure metals the vacancy's energy was 0.3 eV from the measured one on average and up to 1.1 eV off; no alloy or metallic compound was checked, and of magnetic compounds only two oxides, whose O vacancies were 0.3 and 0.9 eV too high."}, "notes": ["It is in a supercell of 70 atoms that repeats every 9.5 Å.", "In the compound the chemical potential of N is at most its element's, and wherever it is lower, the vacancy costs less by as much."], "values": {"formation_energy_with_its_atom_put_in_its_element_eV": 4.11, "the_same_with_no_atom_moved_eV": 4.42, "element_as": "N₂ molecules", "change_of_net_moment_muB": 0.0}, "structure": {"cell": {"a": 3.183, "b": 10.197, "c": 10.617}, "sites": [["Ti", "4a", 0, 0, 0], ["Ti", "4c", 0, 0.4168, 0.25], ["Ti", "8f", 0, 0.2594, 0.6042], ["Ge", "4c", 0, 0.109, 0.25], ["N", "8f", 0, 0.3658, 0.0612]], "relaxed_in": "r²SCAN", "starting_structure": "a calculated one from the Alexandria database"}, "ground_state": {"method": "r²SCAN", "program": "dft", "energy_above_hull_meV_per_atom": 46, "magnetic_order": "none"}, "notes_on_the_results": {"notes": ["Relaxing moves the nearest atoms: 6 Ti by between 0.08 Å inwards and 0.12 Å outwards.", "A learned potential (PET-OMat) gave DFT its first guess, and found no other low minimum by pushing the atoms around this vacancy."]}, "run_times": {"this_property": ["The learned potential PET-OMat, relaxations of a supercell with a vacancy (69 atoms, 1 defect position): 51 s on 16 vCPUs (AMD EPYC).", "r²SCAN relaxation in a fixed cell, 2 runs (3×3×3 k-mesh): 93 s (70 atoms, 4 steps) and 95 s (69 atoms, 6 steps) on 16 vCPUs (Intel Xeon).", "r²SCAN single point, 3 runs (69 atoms): from 2.7 min (3×3×3 k-mesh, spin-polarised) to 3.2 min (180 k-points) on 16 vCPUs (Intel Xeon), summing to 8.8 min.", "r²SCAN single point (14 atoms, 900 k-points): 11 s on 16 vCPUs (AMD EPYC).", "r²SCAN single point, 2 runs: 9 s (14 atoms, 135 k-points) and 1.9 min (69 atoms, 3×3×3 k-mesh) on 4 vCPUs.", "Together these used 3.6 vCPU-hours.", "Its runs, timed or not, include those on the perfect crystal, but not any shared ones behind its element's energy."]}}